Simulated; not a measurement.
{"formula": "Cu2FeSiS4", "space_group": "Pmn2_1", "property": "relaxed structure and formation energy", "method": {"name": "r²SCAN", "program": "dft", "known_error": "On compounds other than oxides and halides in our tests, it missed measured formation enthalpies by 0.06 eV per atom and volumes by 1.6% on average. Its competing phases and elements may have used any of our builds. Put on one zero, their energies agreed within 0.13 meV per atom in nine of ten, but about one magnetic run in fifty ended in another state."}, "notes": ["A learned potential took the relaxation's first steps, and DFT finished it. No distortion of lower symmetry was looked for, except any that an order of spins or orbitals brings, so the crystal may be unstable against one.", "The hull is built from a list of measured and predicted phases of these elements, in the same method. Most of those were relaxed by a learned potential and then loosely by DFT, which in a few left the potential's cell as it was.", "In our tests the cohesive energies of 22 transition metals missed by 0.4 eV per atom on average, and a compound carries its elements' errors in proportion.", "A label such as S1 counts that element's sites, in the structure's order.", "Our list of phases has no other structure of this formula, so none was compared.", "Its gap is called direct or indirect in the zone of the magnetic cell, which is twice as large as the crystal's primitive cell and folds its bands.", "r²SCAN can choose the wrong magnetic order, or give one to a crystal that really has none."], "caution": "Some of these results are doubtful; see the notes after them.", "structure": {"cell": {"a": 7.388, "b": 6.343, "c": 6.108}, "sites": [["Cu", "4b", 0.2483, 0.1738, 0], ["Fe", "2a", 0, 0.3441, 0.488], ["Si", "2a", 0, 0.6705, 0.9897], ["S", "2a", 0, 0.3521, 0.8716], ["S", "2a", 0, 0.6788, 0.3421], ["S", "4b", 0.2371, 0.8321, 0.8726]], "relaxed_in": "r²SCAN", "before_relaxation": {"source": "a calculated one from the Materials Project", "space_group": "Pmn2_1", "cell": {"a": 7.393, "b": 6.387, "c": 6.13}, "sites": [["Cu", "4b", 0.2475, 0.1742, 0], ["Fe", "2a", 0, 0.3451, 0.4897], ["Si", "2a", 0, 0.6718, 0.9908], ["S", "2a", 0, 0.3543, 0.8689], ["S", "2a", 0, 0.6753, 0.3452], ["S", "4b", 0.2405, 0.8319, 0.8747]]}}, "values": {"formation_energy_eV_per_atom": -0.573, "energy_above_hull_meV_per_atom": 0, "cohesive_energy_eV_per_atom": 4.19, "band_gap_eV": 0.9, "gap_is_direct": false, "least_direct_gap_eV": 0.91, "density_g_per_cm3": 3.94, "volume_Å3_per_atom": 17.89, "magnetic_order": "antiferromagnetic", "kind_of_order_is_decided_in_this_method": true, "net_moment_μB_per_formula_unit": 0.0, "dimensions_of_bonding": 3, "is_polar": true, "nearest_neighbours_Å": {"Si–S": 2.14, "Cu–S": 2.28, "Fe–S": 2.3}, "neighbours": {"Cu": "4 S (1 at 2.28, 2 at 2.29 and 1 at 2.30 Å) [CuS₄ tetrahedron, angles 106 to 113°]", "Fe": "4 S (1 at 2.30, 1 at 2.34 and 2 at 2.35 Å) [FeS₄ tetrahedron]", "Si": "4 S (1 at 2.14 and 3 at 2.15 Å) [SiS₄ tetrahedron]", "S1": "1 Si at 2.14 Å, 2 Cu at 2.29 Å and 1 Fe at 2.34 Å", "S2": "1 Si at 2.15 Å, 2 Cu at 2.29 Å and 1 Fe at 2.30 Å", "S3": "1 Si at 2.15 Å, 2 Cu at 2.28 and 2.30 Å and 1 Fe at 2.35 Å"}, "shortest_distances_of_other_pairs_Å": {"Cu–Fe": 3.58, "Cu–Si": 3.65, "Cu–Cu": 3.67, "Fe–Si": 3.68}, "lowest_mixture_of_other_formulas": [{"formula": "Cu5Si2S7", "space_group": "C2", "share_of_atoms": 0.547, "formation_energy_eV_per_atom": -0.55, "structure_is_by_analogy": true}, {"formula": "CuFe2S3", "space_group": "Pnma", "share_of_atoms": 0.328, "formation_energy_eV_per_atom": -0.56, "structure_is_from": "the Materials Project"}, {"formula": "SiS2", "space_group": "Ibam", "share_of_atoms": 0.094, "formation_energy_eV_per_atom": -0.759, "structure_is_from": "the Materials Project"}, {"formula": "FeSi", "space_group": "P2_13", "share_of_atoms": 0.031, "formation_energy_eV_per_atom": -0.276, "structure_is_from": "the Materials Project"}], "energy_above_that_mixture_meV_per_atom": -8}, "measured": ["The measured magnetic order of its Fe atoms is antiferromagnetic, doubling all three axes, at 2 K, by neutron diffraction, on a powder (Messegee et al., “Multifunctional Cu2TSiS4 (T = Mn and Fe): Polar Semiconducting Antiferromagnets with Nonlinear Optical Property”).", "The measured ordered moment of its Fe atoms is 2.9 ± 0.1 μB, at 2 K, by neutron diffraction, on a powder (Messegee et al., Inorganic Chemistry, 2023).", "The measured Néel temperature is 14 K, from the magnetic susceptibility, on a powder (Messegee et al., Inorganic Chemistry, 2023).", "The measured Weiss temperature is −19.5 K, from the magnetic susceptibility, on a polycrystal (Messegee et al., “Multifunctional Cu2TSiS4 (T = Mn and Fe): Polar Semiconducting Antiferromagnets with Nonlinear Optical Property”).", "A real order can be non-collinear, or repeat over a longer distance than any of the few arrangements that are calculated.", "An ordered moment that is measured by neutrons includes the orbital part, and in an antiferromagnet is lowered by zero-point fluctuations of the spins, while a calculated one is the spin within a sphere.", "Measured: density 3.85 g/cm³ (orthorhombic, calculated from X-ray cell)."], "notes_on_the_results": {"notes": ["Through its 4 S, Cu shares corners with 4 Cu (Cu–S–Cu 106 to 111°), 4 Fe and 4 Si. Through its 4 S, Fe shares corners with 8 Cu and 4 Si. Through its 4 S, Si shares corners with 8 Cu and 4 Fe.", "The formation energy is relative to fcc Cu, ferromagnetic bcc Fe, diamond Si and orthorhombic S₈.", "The Cu₅Si₂S₇ in the mixture lies 8 meV per atom below a measured form, which is in space group Cc (COD 2107232).", "The relaxed crystal is itself among the listed phases, one from the Materials Project, and the Materials Project or the COD lists a sample in its space group.", "Without a U, the gap in r²SCAN of a compound with moments on an open d shell can be several times too narrow."]}, "run_times": {"relaxation_and_ground_state": ["r²SCAN single point, 5 runs (16 atoms): from 10 s (72 k-points, light settings) to 23 s (36 k-points, spin-polarised) on 4 vCPUs (AMD EPYC), summing to 92 s.", "r²SCAN single point, 13 runs (spin-polarised): from 12 s (16 atoms, 72 k-points, light settings) to 41 s (32 atoms, 75 k-points) on 16 vCPUs (AMD EPYC), summing to 5.1 min.", "r²SCAN relaxation (16 atoms, 72 k-points, spin-polarised, 5 steps): 21 s on 16 vCPUs (AMD EPYC).", "r²SCAN single point with band energies, 3 runs (32 atoms, 75 k-points, spin-polarised): from 70 s (bands at 15 k-points) to 2.0 min (bands at 70 k-points) on 16 vCPUs (AMD EPYC), summing to 4.4 min.", "Together these used 2.7 vCPU-hours."]}}